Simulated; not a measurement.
{"formula": "Cs", "space_group": "Im-3m", "property": "relaxed structure and ground state", "method": {"name": "r²SCAN0", "program": "dft", "in_general": "The crystal is relaxed with density functional theory in a plane-wave PAW code, using r²SCAN0, a hybrid of r²SCAN with a quarter of exact exchange, with spin. DFT starts from a learned potential's guess (PET-MAD or PET-OMat) where that lies near the starting structure, and from the starting structure too where the guess goes far. A few collinear magnetic orders are tried wherever a moment survives, and the relaxation keeps the starting symmetry unless such an order lowers it. All this is at 0 K, for perfectly ordered crystals, without zero-point energy, spin–orbit coupling, a Hubbard U or long-range dispersion forces. Here r²SCAN relaxes each crystal first and searches its magnetic orders. r²SCAN0 then relaxes it again on a coarser k-mesh, and its energy is corrected to the usual mesh by the change that r²SCAN shows between the two. In HSE06, where we tested it, that leaves an error of about 2 meV per atom in an insulator, and up to 20 in a metal. Where both functionals give a crystal no moments and a gap of over 0.15 eV, and r²SCAN shows that the coarser mesh displaces its structure, that is corrected in the same way."}, "notes": ["r²SCAN0 began from r²SCAN's result, and ran on a coarser k-mesh. Its energy is corrected to the usual mesh by the change that r²SCAN shows between the two, which in a metal leaves it uncertain by 5 to 20 meV per atom."], "values": {"volume_Å3_per_atom": 124.78, "density_g_per_cm3": 1.77, "formation_energy_eV_per_atom": 0.0, "band_gap_eV": 0.0, "magnetic_order": "none"}, "structure": {"cell": {"a": 6.296}, "sites": [["Cs", "2a", 0, 0, 0]], "relaxed_in": "r²SCAN0", "starting_structure": "a measured one from the Crystallography Open Database", "before_relaxation": {"space_group": "Im-3m", "cell": {"a": 6.067}, "sites": [["Cs", "2a", 0, 0, 0]]}}, "measured": ["Measured at 78 K: a = 6.067 Å (Barrett, Acta Crystallographica, 1956; COD 9011011). The relaxed volume is 11.8% larger."], "notes_on_the_results": {"notes": ["Relaxed Cs: space group Im-3m, 1 atom in the primitive cell, 124.78 Å³ per atom, 1.77 g/cm³", "Neighbours: Cs has 8 Cs at 5.45 Å [cube].", "Formation energy: 0.000 eV per atom, from bcc Cs (space group Im-3m).", "Magnetism: no moments.", "r²SCAN had relaxed the crystal to 123.58 Å³ per atom.", "Band gap (r²SCAN0): none, so it is a metal."]}, "run_times": {"this_calculation": ["r²SCAN single point, 3 runs (1 atom): from 3 s (7×7×7 k-mesh) to 5 s (12×12×12 k-mesh) on 4 vCPUs (AMD EPYC), summing to 12 s.", "r²SCAN relaxation, 3 runs (1 atom): from 6 s (12×12×12 k-mesh, 2 steps) to 23 s (10×10×10 k-mesh, spin-polarised, 6 steps) on 4 vCPUs (AMD EPYC), summing to 51 s.", "r²SCAN0 relaxation (1 atom, 7×7×7 k-mesh, 4 steps): 52 s on 16 vCPUs (Intel Xeon).", "Together these used 18 vCPU-minutes."]}}